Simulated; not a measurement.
{"formula": "Ba5In5Si", "space_group": "P-6m2", "property": "optical response and colour of a metal", "method": {"name": "r²SCAN", "program": "dft", "known_error": "In our tests on 21 metals, its reflectance near 633 nm missed the measured one by 4 percentage points in the median, but by 19 to 28 in copper, TiN and AuAl₂, and in an earlier test by 38 in VN."}, "notes": ["The spectrum is that of independent particles, without local fields or spin–orbit coupling. The free electrons' damping isn't calculated, but taken as 0.1 eV. The transitions between bands are smeared by 0.1 eV, and their lifetimes, which would smooth peaks and dips, are left out.", "A reflectance is a flat surface's at normal incidence, and the colour is that of its mirror reflection in daylight. They and ε are means over polarisations. The film is free-standing and has that mean ε, and the sunlight is AM1.5G. The sphere is far smaller than the wavelength, and a value for a range is a mean over photon energy. The dip is the lowest clear local minimum from 390 to 750 nm, and its place is only rough.", "The lowest plasmon is taken as the first energy at which ε₁ rises through zero with an ε₂ under 2, or under 5 if that zero is sharp. The strongest peak of energy loss can lie far higher. Over 8 eV ε₁ often grazes zero, so the plasmon can be many eV wide, and another zero could have counted. Its energy hasn't been tested against measurement."], "values": {"unscreened_plasma_energy_of_free_electrons_eV": 1.92, "least_unscreened_plasma_energy_over_polarisations_eV": 1.63, "polarisation_of_plasmon_and_onset": "across c", "lowest_plasmon_eV": 9.62, "interband_onset_eV": null, "reflectance_percent": {"450 nm": 51, "550 nm": 53, "633 nm": 54, "650 nm": 54}, "permittivity_at_633_nm": {"ε1": 0.29, "ε2": 21}, "dip_in_reflectance": {"wavelength_nm": 480, "reflectance_percent": 49}, "interband_ε2": {"0.5 eV": 21, "0.75 eV": 23, "1 eV": 25, "1.25 eV": 29, "1.5 eV": 22, "2 eV": 20, "3 eV": 12, "5 eV": 4.4}, "colour_CIELAB": {"L*": 78, "a*": 2, "b*": 2, "C*": 3}, "sunlight_absorbed_by_an_opaque_piece_percent": 47, "daylight_through_a_10_nm_film_percent": 26, "width_of_hyperbolic_range_eV": 0.0, "absorption_of_a_small_sphere_in_water_um2_per_um3": {"400 to 700 nm": 17, "700 to 1350 nm": 4.5}, "mean_interband_ε2_from_800_to_2500_nm": 24}, "structure": {"cell": {"a": 6.268, "c": 11.438}, "sites": [["Ba", "1a", 0, 0, 0], ["Ba", "2h", "1/3", "2/3", 0.3143], ["Ba", "2i", "2/3", "1/3", 0.1957], ["In", "2g", 0, 0, 0.301], ["In", "3k", 0.8247, 0.1753, 0.5], ["Si", "1c", "1/3", "2/3", 0]], "relaxed_in": "r²SCAN", "starting_structure": "a guess, made by putting other elements into a structure that a learned potential had relaxed, and scaling its cell"}, "ground_state": {"method": "r²SCAN", "program": "dft", "energy_above_hull_meV_per_atom": 86, "magnetic_order": "none"}, "notes_on_the_results": {"notes": ["The free electrons' plasma energy is 1.92 eV (2.1 across c and 1.6 along c). The plasmon is given for light polarised across c, where the crystal conducts best. That polarisation's ε₁ first rises through zero at 0.30 eV, but with an ε₂ of 44 that is too damped to count as a plasmon. The lowest zero that is sharp, or has little loss, is the plasmon at 9.62 eV.", "Up to 8 eV, the mean ε₂ of the transitions between bands has a local peak of 29 at 1.2 eV. For light polarised across c, the ε₂ of the transitions between bands is already over 1 at 0.3 eV, the lowest energy that is looked at, so no onset is given. A clear window, in which it stays under 1 just above the plasmon, is looked for only where the plasmon lies under 5 eV.", "At 633 nm, by axis, ε is −1.2 + 22i across c and 3.2 + 18i along c. Depending on the polarisation, it reflects 56% across c and 50% along c, a contrast of 6 points.", "The absorption of a small sphere of it in water has no strong, clear peak between 0.5 and 5 eV, but rises to 134 μm² per μm³ by 5 eV. The sphere's plasmon needs ε₁ near −3.5 and a small ε₂.", "From 1.81 eV to 2.77 eV, ε₁ is negative for one polarisation and positive for another. But to count as hyperbolic it has to be larger in size than ε₂ in both, and no such range is 0.05 eV wide. Within that stretch it comes nearest at 2.41 eV, where ε is −2.5 + 14i across c and 2.6 + 15i along c."]}, "run_times": {"this_property": ["r²SCAN single point with independent-particle optics (11 atoms, 196 k-points, 188 bands, k·p interpolation between the k-points): 2.5 min on 4 vCPUs (AMD EPYC)."]}}